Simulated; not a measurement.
{"material": "amorphous SiO₂/largely crystalline HfO₂ with an oxide layer of 50% B and 50% Dy", "family": "dipole layers between amorphous silica and largely crystalline hafnia", "design": {"dopant": "B", "codopant": "Dy", "share": 50}, "added_cations_1e14_per_cm2": {"B": 3.63, "Dy": 3.63}, "method": "Learned potentials made this structure. NEP89 quenched the two films, and PET-MAD relaxed them, and then, with every mass set to 25 u, melted the middle of the stack at 5000 K, held it at 3200 K for 4.5 ps, cooled it to 1400 K in 9 ps and then to 100 K, and relaxed it. r²SCAN in our DFT code at 500 eV (PAW, Γ point, dipole correction) then relaxed it for up to 12 steps, towards 0.12 eV/Å. Atoms tagged 0 stayed where the potentials put them, and those tagged 2 moved as one body. The undoped stacks' and crystalline oxides' values were calculated beforehand in our DFT code, with the same PAW files. A threshold shift is the vacuum step of a blank, which is the same stack with a layer of HfO₂, less this stack's. The learned potential is poor for open 4f shells, so it melted Y in place of Dy, and only the DFT relaxation tells the two apart. There Dy is trivalent, with its 4f electrons held in the core, so their levels are left out of the gap.", "check_against_measurements": "This method missed its check: for six elements, differences between mean shifts were 0.32 V off, where 0.25 was allowed and predicting no change gives 0.44. That supports a large change's direction, and not its size. The other quantities are unchecked. No measured shift was compared for B. Measured with Dy alone, in other stacks: about −0.25 V from a 1 nm cap, of which an unknown share reached the interface (Van Elshocht et al., Journal of Vacuum Science and Technology B 27, 209, 2009).", "limits": "There is no silicon channel, gate metal or fixed charge, and the layer was put at the interface by hand. The potentials have no explicit long-range electrostatics. PET-MAD's energies favour large dipoles more than r²SCAN's do, so it probably exaggerates differences between layers. The slab's free faces can set its gap. The melt's height is fixed by an assumed volume for each oxide, which the added thickness mostly repeats.", "note": "This is one small glass. Its step scatters from glass to glass by 0.6 to 1.2 V, depending on the layer, so only the mean of many is a prediction. A state's shares are as our DFT code divides it among the atoms, and another division would give other shares.", "caution": "Some of these results are doubtful; see the notes after them.", "zero_of_the_shifts": "The blank only adds HfO₂ to HfO₂, which should shift nothing, yet its vacuum step lies 0.26 ± 0.05 V from that of the stack with no layer, for an unknown cause. So the zero of these shifts is unsure by about that much, and those from the blank were mostly more negative than the measured ones.", "threshold_shift_of_all_cells_V": {"mean": -0.361, "standard_error": 0.077, "cells": 128, "mean_from_the_stack_with_no_layer": -0.097}, "r2SCAN": {"vacuum_step_hafnia_less_silica_eV": -0.318, "slab_gap_eV": 4.087, "highest_filled_state_shares": {"O": 0.95, "Si": 0.0, "Hf": 0.04, "Dy": 0.0, "B": 0.0}, "lowest_empty_state_shares": {"O": 0.47, "Si": 0.01, "Hf": 0.45, "Dy": 0.06, "B": 0.01}, "threshold_shift_V": -0.736, "largest_force_left_eV_per_angstrom": 0.106, "dopants": {"B": {"effective_coordination_number": 2.98, "oxygen_bond_angstrom": 1.372, "share_of_its_oxygens_on_Si": 0.08, "share_of_its_oxygens_on_Hf": 0.83}, "Dy": {"effective_coordination_number": 4.79, "oxygen_bond_angstrom": 2.251, "share_of_its_oxygens_on_Si": 0.06, "share_of_its_oxygens_on_Hf": 0.88}}, "Si_O_Si_bridges": 45, "oxygens_on_one_Si": 6, "O_O_bonds": 0}, "structure_from_the_learned_potentials": {"cell_angstrom": [10.5, 10.5, 29.0], "elements": "O Si O O O Si Si Si Si O O Si O O Si O O Si O O O Si O O O O O Si Si Si O O O O O Si O Si O Si O O O Si Si O O O Si Si O O Si O Si O O O O O O Si O O Si O O O O O O Si Hf O O Hf O Hf O Hf O O Hf O Hf O O O O O Hf Hf Hf O O Hf O O O Hf O Hf O Hf O O O O Hf Hf Hf Hf O Hf O O O Hf O O O O O Hf O Hf O O O O Hf O O O O Hf O O O O O Hf O O Dy O O O O Dy O O B O O O O B O O B B Dy Dy", "tags": "00010110100001111010110111100011010001011100000110011110100001100101011122221121112222111111222122112222111122111222211221212211111221112122221111111111111111111111", "positions_angstrom": [[9.705, 2.914, 5.306], [5.353, 4.503, 6.717], [2.316, 9.972, 5.831], [6.117, 3.653, 10.651], [0.91, 6.389, 7.646], [9.11, 6.147, 11.919], [6.095, 9.178, 11.146], [0.956, 6.766, 6.047], [1.508, 7.055, 11.645], [6.154, 0.969, 7.912], [7.594, 1.298, 5.744], [10.492, 2.656, 8.456], [0.578, 3.699, 7.361], [7.39, 8.646, 10.286], [4.855, 2.686, 11.051], [1.476, 7.256, 10.038], [2.233, 10.132, 10.256], [9.18, 1.547, 6.083], [5.271, 9.969, 10.016], [6.654, 5.392, 6.337], [9.184, 9.819, 12.712], [2.238, 9.971, 11.88], [1.204, 1.643, 8.834], [1.039, 0.408, 12.452], [4.611, 2.779, 17.59], [6.501, 10.201, 12.366], [0.993, 3.701, 11.712], [7.882, 5.614, 7.343], [3.874, 9.891, 6.367], [2.011, 6.292, 8.832], [0.107, 6.623, 12.334], [6.366, 6.232, 9.942], [5.508, 2.968, 6.2], [2.526, 5.842, 11.962], [10.183, 0.298, 5.733], [0.75, 9.684, 6.296], [4.953, 0.424, 5.665], [7.645, 7.203, 9.623], [9.308, 1.839, 7.681], [2.312, 4.453, 11.147], [10.168, 10.494, 10.264], [3.574, 3.542, 11.468], [0.666, 5.363, 5.224], [6.073, 1.426, 6.347], [3.725, 6.947, 6.53], [9.153, 5.271, 6.498], [5.13, 4.514, 8.338], [2.187, 4.832, 9.557], [9.946, 3.349, 11.377], [10.303, 4.247, 6.04], [4.221, 5.457, 6.072], [9.856, 3.339, 9.767], [0.986, 0.076, 9.282], [5.17, 0.188, 14.672], [6.31, 4.706, 9.429], [3.804, 10.355, 7.931], [8.98, 4.506, 12.036], [2.442, 7.147, 5.594], [4.506, 8.368, 6.292], [0.769, 9.697, 7.929], [0.193, 8.203, 5.83], [10.017, 0.384, 11.855], [5.327, 7.892, 11.716], [7.91, 7.113, 7.993], [4.909, 0.551, 8.881], [1.938, 8.425, 12.333], [7.689, 4.542, 8.564], [4.435, 1.819, 9.771], [3.37, 6.848, 8.126], [3.544, 10.236, 12.746], [8.934, 6.556, 10.368], [6.023, 0.841, 13.442], [0.952, 6.629, 23.337], [0.943, 2.627, 21.769], [0.952, 5.152, 21.953], [4.45, 1.375, 23.35], [3.464, 5.25, 17.95], [3.917, 7.198, 17.532], [2.701, 5.479, 23.77], [1.102, 1.988, 19.765], [7.764, 9.266, 15.469], [7.398, 4.886, 15.444], [6.199, 4.038, 22.243], [6.202, 0.227, 23.776], [0.948, 1.372, 23.349], [7.948, 10.406, 21.955], [7.774, 10.36, 17.929], [10.255, 0.278, 15.487], [4.466, 9.081, 17.977], [5.504, 5.795, 12.92], [1.652, 5.057, 18.807], [4.475, 2.831, 19.608], [7.95, 6.628, 23.34], [4.446, 7.876, 21.762], [0.95, 10.407, 21.948], [8.827, 8.424, 14.085], [2.698, 2.669, 23.724], [7.945, 2.629, 21.764], [7.127, 1.771, 14.199], [0.763, 8.991, 19.251], [6.202, 7.918, 23.717], [7.949, 1.377, 23.348], [4.451, 10.403, 21.961], [2.7, 4.037, 22.248], [9.469, 1.814, 19.346], [10.019, 8.314, 17.774], [3.108, 1.265, 19.661], [10.394, 4.155, 19.8], [6.199, 9.29, 22.245], [9.699, 9.293, 22.234], [3.753, 9.317, 14.552], [9.422, 3.622, 18.035], [0.274, 8.564, 14.746], [4.45, 6.623, 23.345], [2.693, 7.921, 23.715], [9.692, 2.673, 23.726], [7.945, 7.878, 21.755], [1.217, 1.471, 16.588], [2.656, 9.258, 20.138], [9.701, 5.484, 23.767], [4.449, 5.152, 21.954], [5.904, 4.24, 19.471], [9.7, 7.924, 23.705], [4.467, 10.124, 19.63], [4.446, 2.625, 21.764], [2.698, 9.289, 22.24], [8.15, 6.917, 12.947], [1.787, 7.155, 18.546], [2.636, 3.785, 20.154], [9.59, 9.611, 20.142], [6.143, 4.449, 17.456], [9.701, 0.229, 23.765], [6.2, 5.477, 23.768], [0.345, 5.112, 17.281], [5.843, 6.587, 17.304], [7.834, 0.542, 19.759], [2.695, 0.227, 23.768], [6.338, 9.433, 20.149], [7.949, 5.156, 21.952], [0.952, 7.878, 21.751], [6.197, 2.67, 23.719], [9.698, 4.04, 22.249], [5.857, 1.324, 19.686], [4.829, 7.814, 13.989], [0.675, 7.086, 16.466], [9.474, 1.923, 11.974], [9.951, 2.483, 16.445], [4.921, 3.793, 15.604], [2.924, 2.351, 15.922], [6.21, 4.063, 13.837], [5.326, 2.048, 12.485], [2.92, 7.712, 15.927], [0.656, 9.832, 15.134], [1.962, 10.208, 15.36], [7.537, 2.899, 17.48], [1.361, 2.93, 18.072], [8.891, 6.796, 15.726], [5.237, 7.11, 12.879], [1.052, 0.294, 18.291], [8.21, 5.398, 17.559], [4.068, 2.948, 16.32], [8.217, 5.675, 16.171], [8.164, 1.107, 16.097], [7.764, 8.224, 17.437]]}, "structure_after_r2SCAN": {"cell_angstrom": [10.5, 10.5, 29.0], "elements": "O Si O O O Si Si Si Si O O Si O O Si O O Si O O O Si O O O O O Si Si Si O O O O O Si O Si O Si O O O Si Si O O O Si Si O O Si O Si O O O O O O Si O O Si O O O O O O Si Hf O O Hf O Hf O Hf O O Hf O Hf O O O O O Hf Hf Hf O O Hf O O O Hf O Hf O Hf O O O O Hf Hf Hf Hf O Hf O O O Hf O O O O O Hf O Hf O O O O Hf O O O O Hf O O O O O Hf O O Dy O O O O Dy O O B O O O O B O O B B Dy Dy", "tags": "00010110100001111010110111100011010001011100000110011110100001100101011122221121112222111111222122112222111122111222211221212211111221112122221111111111111111111111", "positions_angstrom": [[9.705, 2.914, 5.306], [5.353, 4.503, 6.717], [2.316, 9.972, 5.831], [6.138, 3.705, 10.649], [0.91, 6.389, 7.646], [9.155, 6.201, 11.877], [6.192, 9.241, 11.096], [0.956, 6.766, 6.047], [1.558, 7.101, 11.618], [6.154, 0.969, 7.912], [7.594, 1.298, 5.744], [10.492, 2.656, 8.456], [0.578, 3.699, 7.361], [7.476, 8.684, 10.235], [4.884, 2.715, 11.041], [1.474, 7.27, 10.014], [2.313, 10.146, 10.2], [9.18, 1.547, 6.083], [5.316, 9.965, 9.971], [6.654, 5.392, 6.337], [9.285, 9.872, 12.626], [2.371, 9.999, 11.829], [1.204, 1.643, 8.834], [1.173, 0.457, 12.381], [5.034, 2.943, 17.237], [6.648, 10.308, 12.242], [1.018, 3.767, 11.718], [7.882, 5.614, 7.343], [3.874, 9.891, 6.367], [2.011, 6.292, 8.832], [0.14, 6.704, 12.314], [6.398, 6.26, 9.932], [5.508, 2.968, 6.2], [2.557, 5.877, 11.946], [10.183, 0.298, 5.733], [0.75, 9.684, 6.296], [4.953, 0.424, 5.665], [7.683, 7.224, 9.611], [9.308, 1.839, 7.681], [2.349, 4.484, 11.147], [10.229, 10.506, 10.239], [3.594, 3.554, 11.444], [0.666, 5.363, 5.224], [6.073, 1.426, 6.347], [3.725, 6.947, 6.53], [9.153, 5.271, 6.498], [5.13, 4.514, 8.338], [2.199, 4.841, 9.554], [9.991, 3.391, 11.364], [10.303, 4.247, 6.04], [4.221, 5.457, 6.072], [9.882, 3.381, 9.755], [1.037, 0.074, 9.267], [5.463, 0.368, 14.596], [6.314, 4.739, 9.419], [3.804, 10.355, 7.931], [9.004, 4.548, 12.025], [2.442, 7.147, 5.594], [4.506, 8.368, 6.292], [0.769, 9.697, 7.929], [0.193, 8.203, 5.83], [10.137, 0.431, 11.815], [5.4, 7.965, 11.637], [7.91, 7.113, 7.993], [4.909, 0.551, 8.881], [2.044, 8.462, 12.26], [7.689, 4.542, 8.564], [4.466, 1.832, 9.766], [3.37, 6.848, 8.126], [3.711, 10.25, 12.648], [8.986, 6.552, 10.315], [6.265, 0.976, 13.327], [1.479, 6.9, 22.927], [1.47, 2.898, 21.359], [1.478, 5.423, 21.544], [4.977, 1.646, 22.94], [3.921, 5.414, 17.588], [4.334, 7.361, 17.248], [3.228, 5.749, 23.36], [1.629, 2.141, 19.414], [8.058, 9.394, 15.342], [7.778, 5.078, 15.183], [6.726, 4.309, 21.833], [6.728, 0.498, 23.366], [1.475, 1.643, 22.939], [8.474, 10.676, 21.545], [8.298, 10.617, 17.63], [10.586, 0.506, 15.195], [4.956, 9.3, 17.519], [5.554, 5.875, 12.82], [2.085, 5.234, 18.473], [4.958, 3.021, 19.244], [8.477, 6.899, 22.93], [4.973, 8.146, 21.352], [1.477, 10.678, 21.538], [9.025, 8.463, 13.987], [3.225, 2.94, 23.314], [8.472, 2.899, 21.354], [7.431, 1.914, 13.943], [1.255, 9.173, 18.919], [6.729, 8.189, 23.307], [8.476, 1.647, 22.938], [4.978, 10.674, 21.551], [3.227, 4.307, 21.838], [9.97, 2.064, 18.998], [10.444, 8.467, 17.522], [3.608, 1.447, 19.302], [10.831, 4.446, 19.473], [6.726, 9.561, 21.835], [10.226, 9.564, 21.824], [4.092, 9.461, 14.486], [9.857, 3.833, 17.73], [0.512, 8.749, 14.532], [4.977, 6.894, 22.935], [3.22, 8.192, 23.305], [10.219, 2.943, 23.316], [8.472, 8.149, 21.345], [1.607, 1.676, 16.25], [3.195, 9.452, 19.721], [10.228, 5.754, 23.358], [4.976, 5.423, 21.544], [6.373, 4.441, 19.14], [10.227, 8.194, 23.295], [4.988, 10.318, 19.201], [4.973, 2.895, 21.354], [3.225, 9.56, 21.83], [8.169, 6.978, 12.856], [2.252, 7.322, 18.229], [3.13, 3.982, 19.765], [10.109, 9.89, 19.767], [6.545, 4.644, 17.121], [10.228, 0.499, 23.355], [6.727, 5.747, 23.358], [0.771, 5.291, 16.958], [6.272, 6.776, 17.048], [8.348, 0.847, 19.426], [3.222, 0.497, 23.358], [6.864, 9.613, 19.704], [8.476, 5.426, 21.542], [1.479, 8.148, 21.341], [6.724, 2.94, 23.309], [10.225, 4.311, 21.839], [6.352, 1.527, 19.325], [5.25, 7.985, 13.946], [1.068, 7.258, 16.167], [9.573, 1.958, 11.951], [10.365, 2.721, 16.121], [5.333, 3.952, 15.258], [3.331, 2.521, 15.574], [6.63, 4.24, 13.543], [5.421, 2.109, 12.438], [3.255, 7.858, 15.684], [0.934, 10.001, 14.894], [2.259, 10.325, 15.152], [7.962, 3.09, 17.169], [1.799, 3.118, 17.741], [9.307, 6.939, 15.477], [5.42, 7.209, 12.821], [1.516, 0.487, 17.954], [8.614, 5.583, 17.298], [4.484, 3.11, 15.968], [8.6, 5.854, 15.928], [8.561, 1.334, 15.818], [8.14, 8.467, 17.346]]}, "notes_on_the_results": {"known_limit": "Where our DFT code holds a lanthanide's 4f shell in the core, it uses pslibrary's PAW files with an added f projector. That projector was set by agreement with VASP, so a repeat in VASP isn't wholly independent. "}, "run_times": ["melt and quench of 2 cells with the learned potential PET-MAD, 64 runs (164 atoms): 2,063 to 5,415 s each on 4 vCPUs (AMD EPYC, Intel Xeon).", "r²SCAN relaxation in our DFT code, 128 runs (164 atoms): 121 to 945 s each on 16 vCPUs (AMD EPYC, Intel Xeon).", "HSE06 single point in our DFT code, 4 runs (164 atoms): 488 to 1,310 s each on 16 vCPUs (AMD EPYC, Intel Xeon)."]}